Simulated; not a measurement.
{"formula": "La2CuSb4", "space_group": "P-4m2", "property": "Mössbauer parameters", "of": {"nucleus": "121Sb"}, "method": {"name": "r²SCAN+rVV10", "program": "dft", "known_error": "In our tests its isomer shifts missed 16 measured ones by 0.5 mm/s on average, and its quadrupole couplings missed 83 measured ones of various elements, three of them Sb's, by 10% in the median."}, "notes": ["The parameters are for atoms at rest. Velocities are for the γ ray of 37.13 keV. The coupling is eQVzz, for the ground level's tabulated quadrupole moment Q of −543 mb (Stone, IAEA, INDC(NDS)-0833, 2021). A site's number counts its element's sites in the structure's order.", "The isomer shift is against InSb, from the density at the nucleus by a straight line that is fitted to the measured shifts of 16 sites. In our tests that line put InSb itself at +0.47 mm/s, and not at zero. How well it ranks similar crystals hasn't been tested.", "Spin–orbit coupling is left out, which can move the gradients at and beside Sb. In our tests it moved some heavy elements' by next to nothing, and Bi's in Bi₂Se₃ by over half."], "structure": {"cell": {"a": 4.412, "c": 9.921}, "sites": [["La", "2g", 0, 0.5, 0.2364], ["Cu", "1a", 0, 0, 0], ["Sb", "1c", 0.5, 0.5, 0.5], ["Sb", "1d", 0, 0, 0.5], ["Sb", "2g", 0, 0.5, 0.8686]], "relaxed_in": "r²SCAN+rVV10", "starting_structure": "a calculated one from the Alexandria database"}, "values": {"sites": {"Sb1": {"isomer_shift_mm_per_s": -1.11, "quadrupole_coupling_mm_per_s": 18.89, "Vzz_1e21_V_per_m2": -43.1, "asymmetry": 0, "Vzz_axis": "along c"}, "Sb2": {"isomer_shift_mm_per_s": -1.26, "quadrupole_coupling_mm_per_s": 18.6, "Vzz_1e21_V_per_m2": -42.4, "asymmetry": 0, "Vzz_axis": "along c"}, "Sb3": {"isomer_shift_mm_per_s": 0.84, "quadrupole_coupling_mm_per_s": -5.94, "Vzz_1e21_V_per_m2": 13.6, "asymmetry": 0.79, "Vzz_axis": "along c"}}, "mean_isomer_shift_mm_per_s": -0.17}, "ground_state": {"method": "r²SCAN+rVV10", "program": "dft", "energy_above_hull_meV_per_atom": 6, "magnetic_order": "none"}, "notes_on_the_results": {"notes": ["By Löwdin's projections, Sb1's valence shell holds 1.67 s and 3.38 p electrons, of which the p orbital along the axis of Vzz holds 1.40 electrons, and the two across it 0.99 each on average; Sb2's valence shell holds 1.67 s and 3.36 p electrons, of which the p orbital along the axis of Vzz holds 1.39 electrons, and the two across it 0.99 each on average; Sb3's valence shell holds 1.59 s and 3.76 p electrons, of which the p orbital along the axis of Vzz holds 1.19 electrons, and the two across it 1.29 each on average. These counts move charge from anions to cations, so they compare only between sites with like neighbours, and to about 0.03 electron. In our tests such counts followed large changes of a gradient, but not always those of about 10%. In a few test crystals an s electron was worth about −19 mm/s of shift, and a p electron +1."]}, "run_times": {"this_property": ["r²SCAN+rVV10 single point with electric field gradients, 2 runs (7 atoms): 16 s (968 k-points) and 26 s (2,028 k-points) on 16 vCPUs (AMD EPYC).", "r²SCAN+rVV10 single point (7 atoms, 486 k-points): 42 s on 4 vCPUs (AMD EPYC).", "Together these used 14 vCPU-minutes."]}}